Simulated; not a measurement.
{"formula": "BaAl2GeS6", "space_group": "P1", "property": "relaxed structure and formation energy", "method": {"name": "r²SCAN", "program": "dft", "known_error": "On compounds other than oxides and halides in our tests, it missed measured formation enthalpies by 0.06 eV per atom and volumes by 1.6% on average. Its competing phases and elements may have used any of our builds. Put on one zero, their energies agreed within 0.13 meV per atom in nine of ten, but about one magnetic run in fifty ended in another state."}, "notes": ["A learned potential took the relaxation's first steps, and DFT finished it. No distortion of lower symmetry was looked for, except any that an order of spins or orbitals brings, so the crystal may be unstable against one.", "The hull is built from a list of measured and predicted phases of these elements, in the same method. Most of those were relaxed by a learned potential and then loosely by DFT, which in a few left the potential's cell as it was.", "A label such as Al1 counts that element's sites, in the structure's order.", "The formation energy is relative to bcc Ba, fcc Al, diamond Ge and orthorhombic S₈.", "Our list of phases has no other structure of this formula, so none was compared.", "The gap in r²SCAN is typically 20 to 30% too narrow, by our tests."], "structure": {"cell": {"a": 6.237, "b": 6.273, "c": 6.379, "alpha": 99.54, "beta": 102.23, "gamma": 99.3}, "sites": [["Ba", "1a", 0, 0, 0], ["Al", "1a", 0.2039, 0.4771, 0.5888], ["Al", "1a", 0.4669, 0.6142, 0.1742], ["Ge", "1a", 0.6193, 0.1909, 0.4481], ["S", "1a", 0.1377, 0.5661, 0.2599], ["S", "1a", 0.2957, 0.1409, 0.5404], ["S", "1a", 0.4289, 0.7396, 0.8628], ["S", "1a", 0.5686, 0.2819, 0.1229], ["S", "1a", 0.7464, 0.8777, 0.4145], ["S", "1a", 0.8879, 0.4154, 0.7156]], "relaxed_in": "r²SCAN", "before_relaxation": {"source": "a guess, made by putting other elements into another crystal's structure, and relaxing or resizing it with learned potentials", "space_group": "P1", "cell": {"a": 6.248, "b": 6.271, "c": 6.371, "alpha": 99.74, "beta": 101.84, "gamma": 99.43}, "sites": [["Ba", "1a", 0, 0, 0], ["Al", "1a", 0.198, 0.4742, 0.5833], ["Al", "1a", 0.4636, 0.6107, 0.1674], ["Ge", "1a", 0.6142, 0.1875, 0.4436], ["S", "1a", 0.1335, 0.5603, 0.2529], ["S", "1a", 0.29, 0.1373, 0.5349], ["S", "1a", 0.4256, 0.7362, 0.8563], ["S", "1a", 0.5639, 0.2774, 0.1176], ["S", "1a", 0.741, 0.8744, 0.4082], ["S", "1a", 0.8818, 0.4137, 0.7097]]}}, "values": {"formation_energy_eV_per_atom": -1.33, "energy_above_hull_meV_per_atom": 6, "cohesive_energy_eV_per_atom": 4.41, "band_gap_eV": 3.21, "gap_is_direct": false, "least_direct_gap_eV": 3.37, "density_g_per_cm3": 3.22, "volume_Å3_per_atom": 23.55, "magnetic_order": "none", "dimensions_of_bonding": 3, "is_polar": true, "nearest_neighbours_Å": {"Ge–S": 2.21, "Al–S": 2.22, "Ba–S": 3.44}, "neighbours": {"Ba": "12 S at 3.44 to 3.92 Å [BaS₁₂ cuboctahedron]", "Al1 and Al2": "4 S at 2.22 to 2.29 Å [AlS₄ tetrahedron, angles 101 to 117°]", "Ge": "4 S (2 at 2.21, 1 at 2.22 and 1 at 2.23 Å) [GeS₄ tetrahedron, angles 102 to 116°]", "S1 and S3": "2 Al at 2.22 to 2.24 Å (105 to 109° apart) and 2 Ba at 3.53 to 3.54 Å", "S2": "1 Ge at 2.21 Å, 1 Al at 2.26 Å (Ge–S–Al 106°) and 2 Ba at 3.44 and 3.92 Å", "S4, S5 and S6": "1 Ge at 2.21 to 2.23 Å, 1 Al at 2.27 to 2.29 Å (Ge–S–Al 105 to 108°) and 2 Ba at 3.48 to 3.70 Å"}, "shortest_distances_of_other_pairs_Å": {"Al–Al": 3.54, "Al–Ge": 3.56}, "lowest_mixture_of_other_formulas": [{"formula": "BaAl2S4", "space_group": "Cccm", "share_of_atoms": 0.7, "formation_energy_eV_per_atom": -1.736, "structure_is_by_analogy": true}, {"formula": "GeS2", "space_group": "P2_1/c", "share_of_atoms": 0.3, "formation_energy_eV_per_atom": -0.402, "structure_is_from": "the Materials Project"}], "energy_above_that_mixture_meV_per_atom": 6}, "notes_on_the_results": {"notes": ["Through its 12 S, Ba shares edges with 6 Ba, 6 Al and 3 Ge, and corners with 4 Al and 2 Ge. Through its 4 S, each Al shares edges with 3 Ba, and corners with 2 Ba, 2 Al (Al–S–Al 105 to 109°) and 2 Ge. Through its 4 S, Ge shares edges with 3 Ba, and corners with 2 Ba and 4 Al.", "The relaxed crystal is itself among the listed phases, one built by analogy with a form of BaGa₂GeS₆.", "No moments survive from a start with parallel spins.", "The band gap is indirect, from a point near k = (0.29, 0.29, 0.22) to a point near k = (0.41, −0.56, 0.41). The least direct gap lies at the zone-boundary point k = (0.5, 0, −0.5). Here k is in the reciprocal axes of the conventional cell."]}, "run_times": {"relaxation_and_ground_state": ["The learned potential PET-MAD, first guess at the structure, which DFT may not use (10 atoms): 14 s on 4 vCPUs (Intel Xeon).", "r²SCAN single point (10 atoms, 48 k-points, spin-polarised): 28 s on 4 vCPUs (AMD EPYC).", "r²SCAN single point (10 atoms, 180 k-points): 14 s on 16 vCPUs (AMD EPYC).", "r²SCAN relaxation (10 atoms, 48 k-points, 5 steps): 9 s on 16 vCPUs (AMD EPYC).", "r²SCAN single point with band energies, 2 runs (10 atoms, 48 k-points): 9 s (bands at 76 k-points) and 15 s (bands at 191 k-points) on 16 vCPUs (AMD EPYC).", "r²SCAN single point with band energies (10 atoms, 48 k-points, bands at 15 k-points): 18 s on 4 vCPUs (AMD EPYC).", "Together these used 17 vCPU-minutes."]}}